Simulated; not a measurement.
{"material": "amorphous Al₀.₆Nb₀.₄O₁.₉ on GaN", "family": "amorphous insulators on GaN and silicon carbide", "design": {"channel": "GaN", "host": "Al", "guest": "Nb", "share": 0.4, "nitrogen": 0}, "what": "band alignment of amorphous Al₀.₆Nb₀.₄O₁.₉ on GaN(0001)", "method": "The line-up is the mean of 10 stacks in r²SCAN, and the insulator's edges are the median of 6 vibrating cells in dielectric-dependent PBE0. All were quenched with the learned potential PET-MAD. The channel's edges are HSE06's, with spin–orbit coupling. The code is our DFT code, but for the channel's lattice and spin–orbit shift and the permittivity, which are VASP's. The interfaces are abrupt, with no interlayer. A stack has a gap if r²SCAN gives it over 0.3 eV at its one k-point. The others are averaged in, and the barriers are unsound if they are the majority. VASP is version 6.6.1, in our patched build r9 for the channel, and our patched build r10 for the permittivity. Stacks and cells of the glass are tested by their structures, with limits of our own, and those that fail are left out of the means. A stack fails if no chain of bonds leads through its insulator, if it holds a molecule of N₂, or if it partly crystallised. A cell of the glass fails for either of the last two reasons, and also counts as partly crystallised if neighbouring cations' bond-order vectors q₆ overlap by over 0.5 on average. One with a bond between two anions is also run in r²SCAN on 2×2×2 k-points, and fails unless it has a gap of at least 0.5 eV there. Any that fail several tests are counted under only one. The method's own check against measurements was made without these tests. In 5 of the 6 cells of the glass that count, the conduction edge passes over a different number of empty levels in the snapshot than at rest, so its shift with the vibrations is partly a change of level. PET-MAD gives forces in two ways, as the gradient of its energy and by a quicker direct prediction, which needn't agree with it. The glass alone was quenched with the gradient. The stacks, and the glasses in the method's own check against measurements, were quenched with the direct forces. On average, the middles of the stacks' films are 83% as dense as the glass. The optical permittivity is from r²SCAN in VASP.", "check_against_measurements": {"summary": "Barriers for holes were compared with 18 photoemission values from three groups, mostly of simple oxides on GaN. A change of insulator within one group's values was 0.63 eV off, against 1.03 eV for predicting no change, but among the metal oxides alone it was hardly better than predicting no change. Barriers for electrons failed the same check (1.6 eV off, no better than no change), and oxynitrides, the interface's own dipole and the other properties are unchecked.", "properties": {"barrier for holes": {"bar": "missed, with an error in a change of 0.63 eV, where 0.5 was allowed and predicting no change gives 1.03", "least_change_taken_as_resolved": "0.65 eV"}}, "failed": {"barrier for electrons": "an error in a change of 1.63 eV, against a bar of 0.50 and 1.60 for predicting no change"}}, "known_limit": "Against 12 measured cases on GaN and SiC, ten of this method's conduction edges were within about 0.8 eV, as often high as low. MgO's was about 3 eV too low, and that of an oxide of Al and Ti 1.5 eV too high. So a change in the barrier for electrons between insulators was no better than predicting none.", "caveats": ["By our own rule, a cell is partly crystallised if its cations' strongest Bragg peak is over half a perfect crystal's. Glassy ones have 0.15 to 0.4 of it, and some lie between.", "The hybrid's gaps of these glasses can miss those of real films by about 2 eV either way. Silica's is 9.9 eV against a measured 8.9 (Afanas'ev and Stesmans, 2000), and MgO's barriers on GaN are 2.3 eV for holes and 0.1 for electrons, against a measured 1.2 and 2.8 (Supardan and colleagues, 2019)."], "against_photoemission": "This very pair wasn't compared. In the check's Al₂O₃ on GaN, the insulator's conduction edge over the channel's valence edge is 0.13 eV above the median of 3 series of measurements (whose values span 0.8 eV), and the barrier for holes is within 0.1 eV of the median of 2 series of measurements (whose values span 0.8 eV). In the check's Al₀.₆₄Ti₀.₃₆O₁.₆₈ on GaN, the insulator's conduction edge over the channel's valence edge is 1.55 eV above one group's measured value, and the barrier for holes is 0.66 eV above one group's measured value. This design may miss by another amount.", "percent_of_stacks_with_a_gap": 100.0, "channel_gap_ev": 3.154, "values": {"electron_barrier_ev": 1.444, "hole_barrier_ev": 1.311, "insulator_gap_ev": 5.909, "density_g_cm3": 3.545, "optical_permittivity": 3.342}, "standard_errors_of_sampling": {"electron_barrier_ev": 0.104, "hole_barrier_ev": 0.093, "insulator_gap_ev": 0.071, "density_g_cm3": 0.051, "optical_permittivity": 0.037}, "tests_of_the_structures": {"stacks": {"calculated": 10, "passed": 10}, "cells_of_the_glass": {"calculated": 6, "passed": 6}}, "definitions": "The barrier for holes is the channel's valence edge less the insulator's, and that for electrons is the insulator's conduction edge less the channel's. By our own rule, the glass's valence edge passes over one filled level for every 20 anions, which in oxides usually puts it 0.2 to 0.7 eV under the highest, and with nitrogen can put it further. Its conduction edge passes over up to as many empty levels that are spread over fewer than ten atoms.", "run_times": ["r²SCAN and HSE06 on the channel's crystal in our DFT code (4 atoms): 11 s on 16 vCPUs (Intel Xeon).", "melt and quench of the insulator on the channel with PET-MAD, 10 runs (293 atoms): 751 to 2,015 s each on 16 vCPUs (AMD EPYC, Intel Xeon).", "r²SCAN relaxation of the stack in our DFT code, 10 runs (383 atoms): 513 to 1,626 s each on 16 vCPUs (Intel Xeon).", "melt, quench and vibrations of the glass with PET-MAD, on its energy's gradient, 6 runs (110 atoms): 4,054 to 4,277 s each on 4 vCPUs (AMD EPYC).", "r²SCAN relaxation of the glass in our DFT code, 6 runs (110 atoms): 140 to 361 s each on 16 vCPUs (AMD EPYC, Intel Xeon).", "levels of the glass in our DFT code, once with HSE06 and twice with dielectric-dependent PBE0, 6 runs (110 atoms): 184 to 586 s each on 16 vCPUs (AMD EPYC, Intel Xeon)."]}